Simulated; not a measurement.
{"formula": "CuIn2PS2", "space_group": "I-4m2", "property": "point defect", "of": {"defect": "Cu vacancy"}, "method": {"name": "r²SCAN supercell at one k-point, searched from several starting structures in PBEsol, corrected for its size, and set against HSE06's band edges", "program": "VASP 6.6.1, with our DFT code for the band edges and the permittivity, and pydefect 0.10.1 for the correction", "known_error": "This sort of defect wasn't checked systematically, but donors' levels deeper than 0.1 eV were 0.4 eV from measured ones on average, and anion vacancies' 0.6 eV; formation energies were 0.5 eV off for Schottky and Frenkel pairs, nearly all in halides, and a like calculation of neutral oxygen vacancies was 0.8 eV off."}, "notes": ["The remaining notes are on the crystal's structure and ground state.", "r²SCAN puts Cu's and Ag's filled d levels too high, so such a compound's gap is typically 0.6 to 1.1 eV too narrow, and can close."], "caution": "Some of these results are doubtful; see the notes after them.", "values": {"host_band_gap_eV": 0.98, "stable_charges": [0, -1], "transition_levels": [{"charges": "0/-1", "above_valence_band_eV": 0.05, "below_conduction_band_eV": 0.93, "kind": "shallow acceptor"}], "formation_energy_with_fermi_level_at_valence_band_top_eV": {"0": 1.22, "-1": 1.26}, "formation_energy_with_fermi_level_in_mid_gap_eV": 0.78, "growth_for_these_energies": {"favours_the_defect": "most", "chemical_potentials_from_elements_at_0_K_eV": {"Cu": -0.17}, "in_equilibrium_with": ["the phases into which the crystal would decompose, in its place", "solid InP from the Materials Project", "solid CuInS₂ from the Materials Project", "solid CuP₂ from the Materials Project", "solid CuIn₅S₈ from the Materials Project"]}, "opposite_growth": {"chemical_potentials_from_elements_at_0_K_eV": {"Cu": 0.0}, "in_equilibrium_with": ["the phases into which the crystal would decompose, in its place", "elemental Cu"], "adds_to_formation_energy_eV": 0.17}}, "structure": {"cell": {"a": 4.039, "c": 16.707}, "sites": [["Cu", "2a", 0, 0, 0], ["In", "4e", 0, 0, 0.3409], ["P", "2c", 0, 0.5, 0.25], ["S", "4f", 0, 0.5, 0.5699]], "relaxed_in": "r²SCAN", "starting_structure": "a calculated one, made by putting other elements into a structure from the Materials Project or the Crystallography Open Database and relaxing it with the learned potential PET-OMat"}, "ground_state": {"method": "r²SCAN", "program": "our DFT code", "energy_above_hull_meV_per_atom": 16, "magnetic_order": "none"}, "notes_on_the_results": {"notes": ["Charges from +1 to −1 were calculated, in a supercell of 54 atoms whose images lie 12.0 Å apart. There, at one mean-value k-point, away from Γ, VASP relaxed six defect structures with PBEsol, and then, with r²SCAN, the best at each charge that the defect held. A relaxation stops, often at its first step in the second functional, once it is predicted to gain under 4 meV more in the first or 8 meV in the second, and that gain is counted. One that runs out of steps may have up to 50 meV left. The size correction (after Kumagai and Oba) uses a static permittivity of 11.1 to 11.8 by axis, from our DFT code's perturbation theory with r²SCAN. That functional gives this crystal a direct gap of only 0.22 eV, so the permittivity is a rough one, from a coarse k-mesh that avoids the points of high symmetry.", "Aligned by the mean electrostatic potential, HSE06's valence-band top lies 0.64 eV below r²SCAN's, and its conduction-band bottom 0.10 eV above r²SCAN's, whose gap is 0.24 eV with the supercell's settings. Unless it is said below, a deep level stays put while those edges move, so its depth changes by that edge's shift.", "The level (0/−1) is shallow: no deeper state of its hole was found by a search that began in PBEsol, and a hydrogen-like model with a calculated band mass of 0.48 free-electron masses binds it by roughly 0.049 eV.", "At a charge of −1, its 4 nearest S (at first 2.33 Å away) move by under 0.05 Å on average.", "These energies put the crystal 16 meV per atom above its competing phases of other formulas, which is within the functional's error, so it is taken as level with them, which narrows the chemical potentials' range or fixes them."]}, "run_times": {"this_property": ["Our DFT code, r²SCAN single point (6 atoms, 64 k-points): 7 s on 4 vCPUs (AMD EPYC).", "Our DFT code, HSE06 single point with band energies, 2 runs (6 atoms, 147 k-points): 39 s (bands at 1 k-point) and 53 s (bands at 3 k-points) on 16 vCPUs (AMD EPYC).", "Our DFT code, HSE06 single point (6 atoms, 147 k-points): 48 s on 16 vCPUs (Intel Xeon).", "Our DFT code, r²SCAN single point with band energies (6 atoms, 147 k-points, bands at 4 k-points): 7 s on 4 vCPUs (AMD EPYC).", "Our DFT code, r²SCAN DFPT permittivity and Born charges with their ground state (6 atoms, 64 k-points): 2.6 min on 4 vCPUs (AMD EPYC).", "Our DFT code, r²SCAN DFPT Γ-point phonons with their ground state (6 atoms, 64 k-points): 11 min on 4 vCPUs (AMD EPYC).", "pydefect, finite-size charge corrections, 5 runs: 2 to 3 s each on 4 vCPUs (Intel Xeon), summing to 11 s.", "Its runs, timed or not, include those on the perfect crystal, and any on an element, but not those behind its hull of competing phases."]}}